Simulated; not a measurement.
{"title": "HCl breaking the Si–N back bond of (*NH)₂(*O)Si(OH), on amorphous Si₂N₂O with 1.7 NH₂, 3.4 OH and 3.4 NH per nm², at site 1", "sort": "cleavage of a back bond", "process": "chemical etching, by neutral molecules or atoms in a vacuum, with no ions, light or solvent", "equation": "(*NH)₂(*O)Si(OH) + HCl(g) → (*NH)(*O)SiCl(OH) + *NH₂", "notation": "A star marks an atom that is bound to the rest of the solid, a dot a dangling bond, and (g) one molecule or atom in the gas.", "surface": "amorphous Si₂N₂O with 1.7 NH₂, 3.4 OH and 3.4 NH per nm². The values are those of this slab's site 1 alone, and a glass's other sites can differ widely, even with the same formula.", "molecules": ["HCl, hydrogen chloride"], "series": [{"series": "A molecule breaks one of a surface atom's bonds (the proton's relay: none; the surface: amorphous Si₂N₂O with 1.7 NH₂, 3.4 OH and 3.4 NH per nm²; the site: 1; the bond: to *NH (a back bond); the atom's end groups: (OH); the atom's bonds to the solid: 3)", "what_changes": "the etchant", "here": "HCl"}, {"series": "A molecule breaks one of a surface atom's bonds (the etchant: HCl; the proton's relay: none; the surface: amorphous Si₂N₂O with 1.7 NH₂, 3.4 OH and 3.4 NH per nm²; the site: 1; the atom's end groups: (OH); the atom's bonds to the solid: 3; the kind of bond: one to the solid)", "what_changes": "the bond", "here": "to *NH (a back bond)"}, {"series": "A molecule breaks one of a surface atom's bonds (the etchant: HCl; the proton's relay: none; the surface: amorphous Si₂N₂O with 1.7 NH₂, 3.4 OH and 3.4 NH per nm²; the site: 1; the bond: to *NH (a back bond); the atom's bonds to the solid: 3)", "what_changes": "the atom's end groups", "here": "(OH)"}, {"series": "A molecule breaks one of a surface atom's bonds (the etchant: HCl; the proton's relay: none; the atom's end groups: (OH); the atom's bonds to the solid: 3; the kind of bond: one to the solid)", "what_changes": "the surface and its site, and where an atom has unlike bonds the one that breaks", "here": "amorphous Si₂N₂O with 1.7 NH₂, 3.4 OH and 3.4 NH per nm²; site 1; (*NH)₂(*O)Si(OH); bond to *NH (a back bond)"}], "method": {"slab": "The slab was cut from a glass that learned NEP potentials quenched from the melt, and that r²SCAN+rVV10 relaxed to zero stress. Its lower part is held, and the cut bonds there are capped with H. The learned PET-MAD-S 1.6 annealed both the glass and the slab's top, and r²SCAN+rVV10 then chose among several forms. For this record DFT relaxed all but the 43 held atoms of the slab's 115 (Si₃₅N₃₈H₂₄O₁₈), in a periodic cell of 10.92 by 10.79 Å at 90° (1.18 nm²) that is 27.5 Å high. The cell's sides and the held atoms' places were set beforehand, with our DFT code, another plane-wave PAW code.", "dft": "Plane-wave PAW DFT in VASP 6.6.1, with a cutoff of 500 eV, the Γ point alone, Gaussian smearing of 0.01 eV and a dipole correction. Each gas is one molecule in a box, at the same cutoff. The PAW datasets are VASP's Cl_h, H_GW, N_GW_new, O_GW_new and Si, whose projectors are applied in real space on slabs. Structures were converged on r²SCAN+rVV10's own forces, to 0.03 eV/Å unless a doubt says otherwise, by our optimiser, in which a learned potential only chooses the next point. A few later relaxations took BFGS steps instead. Each energy is then a single point from a fresh start, with its total moment held at a whole number. Where a closed shell on a slab had orbitals that polarise easily, or a narrow gap, a start with opposed moments was tried too, and a triplet if that won, if the gap was narrow or, in r²SCAN+rVV10, if one atom had filled and empty levels close together. A molecule with a small gap was tried at other total moments. Other methods began from r²SCAN+rVV10's moments, and on a slab kept an open shell's total. The lowest state is given, and that search can miss a lower one. The values in HSE06-D3(BJ), rev-vdW-DF2 and RPBE are such single points on r²SCAN+rVV10's structures, and not those methods' own minima or saddles. RPBE has no dispersion term, so can put a state that dispersion binds, as it does a large adsorbed molecule, far too high. Short launches in RPBE start each run, seed its spins, and print the charges of r²SCAN+rVV10's orbitals, which they then hold still. Their energies and forces, of which VASP can warn, aren't used. HSE06's exact exchange is on VASP's coarser grid (PRECFOCK = Fast), which by an estimate puts about 1% of such cases off by 0.02 to 0.05 eV, or over 10% of a small value.", "search": "Paths were searched with the potential PET-MAD (PET-MAD-S 1.6, learned from r²SCAN without spin), with D3(BJ) added. From 2 choices of reacting atoms it relaxed 197 poses with the bonds half made, tried to climb from 5 of them to saddles, and drove the bonds from 16 other starts, and found 19 paths, repeats included. 5 of the lowest paths were then tried in DFT. The record gives one that runs downhill from the gas if there is one, and otherwise the lowest, preferring those without side reactions. Each saddle has a negative curvature in DFT, and was followed down on both sides. A lower path, or another reaction altogether, may exist. Any barrier between the gas and the path's start wasn't searched for in DFT. Beside those counts, a second search from 23 new starts, with another learned potential, offered DFT one further path. The lowest product was also sought by a second search, from new starts. Adsorbed forms were then sought again, by 228 relaxations on PET-MAD, this time also keeping those in which a proton passes to a base. Some began on the nearby NH₂ groups, which was only tried for hydrogen halides. DFT relaxed 1 of the new forms.", "zero_point_terms": "They are harmonic, from the vibrations of 11 atoms at and around the reacting bonds, with all the others held. DFT's are from central differences of 0.03 Å, which soften the turning of an X–H, so that a free H₂'s or HF's reads up to about 200i cm⁻¹. "}, "known_errors": ["Where 17 saddles from the same search were set against experiments, mostly for small molecules on silicon and metals, r²SCAN+rVV10's energy from the gas was off by 0.38 eV on average (70% of their mean size), and too low in 16. Against seven measured activation energies of eliminations from silanes, halodisilanes and germanes in the gas, r²SCAN+rVV10 with zero-point terms was off by 0.18 eV on average (8%), and missed our mark on the changes between like reactions (0.28 eV off, or about 100% of their mean size). On those molecules ωB97M-V (7%) and CCSD(T) (5%) met our marks. The highest step of one atom's removal didn't predict the measured activation energies of eight whole etches of Si and SiO₂, and missed our mark. Three of those, all by halogens or their atoms, had a stage for which no path to a stable product was found, and the other five were off by 0.8 eV on average (about 80%). These checks, and any counts of repeated searches, are from calculations in our DFT code, another code. The quickest 26 of 28 steps that were searched afresh in both codes had the same sort of outcome, though in one a search found only a part of the path. Their r²SCAN+rVV10 barriers and other energies differed by a mean 0.018 eV (under 2%), and by at most 0.05 eV but for two reaction energies (0.13 and 0.28 eV), whose searches probably found different products. The other 2 weren't compared.", "In a random 44 steps with a whole barrier, a harder search from another seed moved that by a mean 0.04 eV (3%), and lowered no highest saddle by over 0.05 eV, but in two it found only a barrier 0.3 or 0.5 eV (5 or 48%) higher. Of eight with a partial or stray path, it lowered one by 1.05 eV (75% of those barriers' mean). Of 11 with no barrier, it gave a saddle in one. ", "Energies are electronic ones, extrapolated to no smearing, with no zero-point, thermal or entropy terms and no spin–orbit coupling. They hold for this slab and coverage, and the slab's size wasn't varied for this case.", "A lower adsorbed form may still lie nearby. "], "doubts": ["This is one patch of 1.2 nm² of one glass, whose sites differ from each other and from other patches'. Its top has tetrahedra that share an edge, which may be unusually reactive.", "Some of these results are doubtful; see the notes after them."], "reacting_bonds": {"mechanism_searched": "The reacting Si atom gains Cl, and the N atom from which it parts gains H.", "site_and_mechanism": "directly", "bonds_to_form": ["Si82–Cl116", "N81–H117"], "bonds_to_break": ["Cl116–H117", "Si82–N81"]}, "outcome": "One saddle was found on the path.", "values": [{"quantity": "barrier, for a later part of the step", "definition": "The energy of the saddle less that of the adsorbed complex. The path itself starts 0.09 eV above the latter, and no barrier between those two was calculated.", "eV": {"r²SCAN+rVV10": 0.89, "HSE06-D3(BJ)": 0.89, "rev-vdW-DF2": 0.82, "RPBE": 0.83}, "agreement": "The slab's 3 methods with dispersion span 0.07 eV, or 8% of r²SCAN+rVV10's value.", "zero_point_term_to_add_eV": {"r²SCAN+rVV10": 0.07}}, {"quantity": "saddle's energy from the gas, for a later part of the step", "definition": "The energy of the saddle less that of the reactants apart. It's negative where the saddle lies below the gas's level.", "eV": {"r²SCAN+rVV10": 0.04, "HSE06-D3(BJ)": 0.05, "rev-vdW-DF2": 0.04, "RPBE": 0.52}, "agreement": "The slab's 3 methods with dispersion agree on the sign, and span 0.01 eV. RPBE, without dispersion, has the same sign as r²SCAN+rVV10.", "zero_point_term_to_add_eV": {"r²SCAN+rVV10": 0.18}}, {"quantity": "reverse barrier, for a part of the step", "definition": "The energy of the saddle less that of the path's end.", "eV": {"r²SCAN+rVV10": 0.69, "HSE06-D3(BJ)": 0.63, "rev-vdW-DF2": 0.54, "RPBE": 0.4}, "agreement": "The slab's 3 methods with dispersion span 0.15 eV, or 22% of r²SCAN+rVV10's value.", "zero_point_term_to_add_eV": {"r²SCAN+rVV10": 0.02}}, {"quantity": "adsorption energy", "definition": "The energy of the adsorbed complex less that of the reactants apart. It's negative where the gas binds, and includes a proton's move to a base. Only places near the reacting sites were searched.", "eV": {"r²SCAN+rVV10": -0.85, "HSE06-D3(BJ)": -0.84, "rev-vdW-DF2": -0.78, "RPBE": -0.31}, "agreement": "The slab's 3 methods with dispersion agree on the sign, and span 0.07 eV, or 8% of r²SCAN+rVV10's value. RPBE, without dispersion, has the same sign as r²SCAN+rVV10.", "zero_point_term_to_add_eV": {"r²SCAN+rVV10": 0.11}}, {"quantity": "reaction energy", "definition": "The energy of the path's end less that of the reactants apart. It's negative where the step releases energy. The product is the minimum in which this path ends, and may not be the lowest.", "eV": {"r²SCAN+rVV10": -0.64, "HSE06-D3(BJ)": -0.58, "rev-vdW-DF2": -0.5, "RPBE": 0.12}, "agreement": "The slab's 3 methods with dispersion agree on the sign, and span 0.14 eV, or 22% of r²SCAN+rVV10's value. RPBE, without dispersion, has the opposite sign to r²SCAN+rVV10.", "zero_point_term_to_add_eV": {"r²SCAN+rVV10": 0.15}}, {"quantity": "reaction energy to the lowest product found", "definition": "The same equation's energy, to the lowest product found, which was built from another form of it by exchanging the places of unlike groups on one or two atoms, and relaxed by DFT. No path to that product was calculated. This case's series take this value. Its route or site: directly. In it N81 is bonded to H117, H101 and Si63; Si82 is bonded to O111, O69, N85 and Cl116; Cl116 is bonded to Si82; H117 is bonded to N81.", "eV": {"r²SCAN+rVV10": -0.8, "HSE06-D3(BJ)": -0.74, "rev-vdW-DF2": -0.65, "RPBE": -0.02}, "agreement": "The slab's 3 methods with dispersion agree on the sign, and span 0.15 eV, or 19% of r²SCAN+rVV10's value."}], "rate_constants": {"about": "log₁₀ of rates in s⁻¹ over one saddle at one site, by harmonic transition-state theory. Each takes its method's energies, and r²SCAN+rVV10's quantum vibrations of the atoms that the zero-point terms cover, with those under 50 cm⁻¹ raised to that. The spread is that of the methods with dispersion. It isn't the whole error, since tunnelling, other paths, anharmonic motion and the other atoms' entropy are left out. None is given where a barrier is too low for the theory, or from a molecule that the method binds by under 3kT. They haven't been checked against measurements, and aren't rates of growth or etching.", "tables": [{"of": "From the gas over the saddle. It's for a free site and an ideal gas at 1 Torr, and holds while adsorbed molecules mostly desorb again. None is given where they would mostly fill the site. That saddle is only a later part's, and an earlier one may lie higher.", "rates": [{"celsius": 250, "log10_per_second": {"r²SCAN+rVV10": 0.3, "HSE06-D3(BJ)": 0.2, "rev-vdW-DF2": 0.3, "RPBE": -4.4}, "spread_in_decades": 0.1}, {"celsius": 600, "log10_per_second": {"r²SCAN+rVV10": 1.1, "HSE06-D3(BJ)": 1.0, "rev-vdW-DF2": 1.1, "RPBE": -1.7}, "spread_in_decades": 0.1}]}, {"of": "From the adsorbed complex over the saddle. The molecule can desorb instead, so this doesn't rank gases by how readily they react. That saddle is only a later part's, and an earlier one may lie higher. ", "rates": [{"celsius": 25, "log10_per_second": {"r²SCAN+rVV10": -3.8, "HSE06-D3(BJ)": -3.7, "rev-vdW-DF2": -2.6, "RPBE": -2.8}, "spread_in_decades": 1.2}, {"celsius": 250, "log10_per_second": {"r²SCAN+rVV10": 3.2, "HSE06-D3(BJ)": 3.3, "rev-vdW-DF2": 3.9, "RPBE": 3.8}, "spread_in_decades": 0.7}, {"celsius": 600, "log10_per_second": {"r²SCAN+rVV10": 7.0, "HSE06-D3(BJ)": 7.0, "rev-vdW-DF2": 7.4, "RPBE": null}, "spread_in_decades": 0.4}]}, {"of": "Backwards from the path's end over the saddle. That saddle is only a later part's, and an earlier one may lie higher.", "rates": [{"celsius": 25, "log10_per_second": {"r²SCAN+rVV10": 0.4, "HSE06-D3(BJ)": 1.4, "rev-vdW-DF2": 3.0, "RPBE": 5.2}, "spread_in_decades": 2.6}, {"celsius": 250, "log10_per_second": {"r²SCAN+rVV10": 5.5, "HSE06-D3(BJ)": 6.1, "rev-vdW-DF2": 7.0, "RPBE": 8.3}, "spread_in_decades": 1.5}, {"celsius": 600, "log10_per_second": {"r²SCAN+rVV10": 8.2, "HSE06-D3(BJ)": 8.6, "rev-vdW-DF2": 9.1, "RPBE": 9.9}, "spread_in_decades": 0.9}]}]}, "notes": ["In the adsorbed complex a proton is already shared or has passed to a base, and no other bond has changed. That is the lowest state found before the highest saddle."], "states": {"about": "All of these are r²SCAN+rVV10's, unless a key names another method. An atom's number is its place in the cell, and a bonded neighbour is any atom within about 1.3 times the sum of the covalent radii, which at a saddle can be a mere contact. Energies count from the surface before the step, with any arriving gas far away. An imaginary wavenumber is from DFT's curvature along a direction that the optimiser's model gave, so its size is roughly a lower limit. Stiff vibrations are the harmonic ones above 1300 cm⁻¹, of the atoms around the reacting bonds alone. A slab's gap and edges are those of the whole thin slab at its k-points, surface states and underside included, so they aren't the material's own. Where a molecule has no bound empty level, its LUMO is a state of its box. The dipole is the whole cell's, and is positive where its positive end is on top. Bader's charges are from VASP's smooth valence density, in basins that critic2 found, and in tests lay up to 0.23 e from those of our DFT code (about 6% of Si's, and 10% of H's). ", "in_order": [{"state": "the surface before the step", "is": "a minimum", "lengths_Å": {"Si82–N81": 1.73}, "stiff_vibrations_per_cm": [3525, 3576, 3582], "bonded_neighbours_Å": {"N81": "H101 1.01, Si63 1.72, Si82 1.73", "Si82": "O111 1.62, O69 1.66, N85 1.70, N81 1.73"}, "bader_charges_e": {"N81": -2.03, "Si82": 3.17}, "gap_eV": {"r²SCAN+rVV10": 4.44, "HSE06-D3(BJ)": 5.19}, "band_edges_from_the_vacuum_eV": {"r²SCAN+rVV10": {"highest_filled": -5.58, "lowest_empty": -1.15}, "HSE06-D3(BJ)": {"highest_filled": -6.25, "lowest_empty": -1.06}}, "dipole_e_Å": -0.11, "angles_deg": {"Si82–N81–Si63": 121}}, {"state": "the arriving gas", "is": "a molecule of HCl", "lengths_Å": {"Cl116–H117": 1.28}, "stiff_vibrations_per_cm": [2979], "bonded_neighbours_Å": {"Cl116": "H117 1.28", "H117": "Cl116 1.28"}, "bader_charges_e": {"Cl116": -0.3, "H117": 0.3}, "homo_lumo_gap_eV": {"r²SCAN+rVV10": 7.79, "HSE06-D3(BJ)": 8.3}}, {"state": "the adsorbed complex", "is": "a minimum off the path, the lowest that was found before the step's heavy atoms react, which may lie at another site", "energy_eV": -0.85, "lengths_Å": {"Cl116–H117": 1.82, "H117–N106": 1.1, "Cl116–H110": 2.01}, "stiff_vibrations_per_cm": [2150, 3471, 3512, 3650], "bonded_neighbours_Å": {"N106": "H108 1.02, H107 1.03, H117 1.10, Si76 1.80", "H110": "O109 0.99", "Cl116": "none", "H117": "N106 1.10"}, "bader_charges_e": {"N106": -1.57, "H110": 0.68, "Cl116": -0.74, "H117": 0.54, "sum over the atoms from the gas": -0.21}, "gap_eV": {"r²SCAN+rVV10": 4.47, "HSE06-D3(BJ)": 5.27}, "dipole_e_Å": -0.54, "other_bonds_since_the_reactants": "N106–H117 formed"}, {"state": "the path's start", "is": "a minimum", "energy_eV": -0.75, "lengths_Å": {"Si82–Cl116": 3.68, "N81–H117": 1.04, "Cl116–H117": 2.37, "Si82–N81": 1.84}}, {"state": "the saddle", "is": "a saddle", "energy_eV": 0.04, "lengths_Å": {"Si82–Cl116": 2.44, "N81–H117": 1.03, "Cl116–H117": 2.38, "Si82–N81": 1.98}, "angles_deg": {"H117–Cl116–Si82": 60, "N81–Si82–Cl116": 77, "Cl116–H117–N81": 101, "Si82–N81–H117": 102}, "stiff_vibrations_per_cm": [1556, 3344, 3383, 3525, 3750], "bonded_neighbours_Å": {"N81": "H101 1.02, H117 1.03, Si63 1.81, Si82 1.98", "Si82": "O111 1.66, O69 1.69, N85 1.70, N81 1.98, Cl116 2.44", "Cl116": "Si82 2.44", "H117": "N81 1.03"}, "bader_charges_e": {"N81": -1.78, "Si82": 3.09, "Cl116": -0.77, "H117": 0.5, "sum over the atoms from the gas": -0.28}, "gap_eV": {"r²SCAN+rVV10": 4.45, "HSE06-D3(BJ)": 5.25}, "dipole_e_Å": -0.31}, {"state": "the path's end", "is": "a minimum", "energy_eV": -0.64, "lengths_Å": {"Si82–Cl116": 2.08, "N81–H117": 1.01, "Cl116–H117": 3.03, "Si82–N81": 3.14}, "stiff_vibrations_per_cm": [1553, 3518, 3523, 3617, 3651], "bonded_neighbours_Å": {"N81": "H101 1.00, H117 1.01, Si63 1.70", "Si82": "O111 1.63, O69 1.63, N85 1.69, Cl116 2.08", "Cl116": "Si82 2.08", "H117": "N81 1.01"}, "bader_charges_e": {"N81": -1.66, "Si82": 3.12, "Cl116": -0.78, "H117": 0.43, "sum over the atoms from the gas": -0.35}, "gap_eV": {"r²SCAN+rVV10": 4.34, "HSE06-D3(BJ)": 4.97}, "dipole_e_Å": 0.12}]}, "structures": {"about": "Positions in Å of the reacting groups and the atoms that hold them, with the vacuum along +z. The minima and saddles are r²SCAN+rVV10's. The slab is periodic in its plane, so two bonded atoms may be printed a cell apart.", "the path's start": "Si63 -0.22 5.11 13.61; O69 3.15 4.78 14.15; N81 0.56 4.55 15.14; Si82 2.30 5.01 15.51; N85 2.29 6.67 15.80; H101 0.46 3.52 15.17; O111 2.72 4.11 16.76; Cl116 -0.02 3.53 17.97; H117 0.00 4.82 15.98", "the saddle": "Si63 -0.16 5.09 13.63; O69 3.05 4.75 14.18; N81 0.60 4.56 15.18; Si82 2.45 5.01 15.73; N85 2.29 6.70 15.84; H101 0.44 3.56 15.29; O111 3.81 4.51 16.53; Cl116 1.38 4.38 17.83; H117 0.05 4.97 15.94", "the path's end": "Si63 -0.27 5.04 13.70; O69 3.32 4.83 14.21; N81 0.27 4.51 15.23; Si82 3.27 5.21 15.80; N85 2.41 6.65 15.87; H101 -0.06 3.64 15.59; O111 4.78 5.42 16.40; Cl116 2.52 3.80 17.13; H117 0.13 5.23 15.93"}, "notes_on_the_results": {"doubts": ["At the path's start Cl116–H117 parted already. No saddle was located for that, and one may lie higher."]}, "run_times": ["search for the lowest product with the learned potential PET-MAD and D3(BJ) (117 atoms): 406 s on 16 vCPUs (Intel Xeon).", "search for the step's paths with the learned potential PET-MAD and D3(BJ) (117 atoms): 4,366 s on 16 vCPUs (AMD EPYC).", "starts for a second search with the learned potential PET-MAD and D3(BJ) (117 atoms): 261 s on 8 vCPUs (AMD EPYC).", "searches for saddles and their ends with a learned potential, and not DFT (117 atoms): 82 s on one shared H100.", "single points on a second search's paths with the learned potential PET-MAD and D3(BJ) (117 atoms): 93 s on 4 vCPUs (AMD EPYC).", "r²SCAN+rVV10 relaxation in VASP, with the learned potential PET-MAD choosing the steps, 10 runs (115 to 117 atoms): 186 to 1,089 s each on 32 vCPUs (AMD EPYC, Intel Xeon).", "r²SCAN+rVV10 single point in VASP, after a rough start in RPBE, 14 runs (115 to 117 atoms): 166 to 316 s each on 32 vCPUs (AMD EPYC, Intel Xeon).", "r²SCAN+rVV10 relaxation of a molecule in VASP, with the learned potential PET-MAD choosing the steps (2 atoms): 57 s on 8 vCPUs (AMD EPYC).", "r²SCAN+rVV10 single point of a molecule in VASP, after a rough start in RPBE (2 atoms): 91 s on 8 vCPUs (AMD EPYC).", "r²SCAN+rVV10 search for saddles and their ends in VASP, with the learned potential PET-MAD choosing the steps (117 atoms): 6,046 s on 32 vCPUs (AMD EPYC).", "first guesses at the step's saddles with the learned potential PET-MAD and D3(BJ) (117 atoms): 223 s on 16 vCPUs (AMD EPYC).", "relaxations with a learned potential, and not DFT (117 atoms): 66 s on one shared H100.", "checks of the proposed structures with the learned potential PET-MAD and D3(BJ) (117 atoms): 24 s on 8 vCPUs (Intel Xeon).", "r²SCAN+rVV10 relaxation in VASP, by BFGS steps (117 atoms): 1,135 s on 32 vCPUs (AMD EPYC).", "rev-vdW-DF2 single point in VASP, after a rough start in RPBE, 5 runs (115 to 117 atoms): 137 to 614 s each on 16 vCPUs (AMD EPYC).", "RPBE single point in VASP, after a rough start in RPBE, 5 runs (115 to 117 atoms): 104 to 592 s each on 16 vCPUs (AMD EPYC, Intel Xeon).", "HSE06-D3(BJ) single point in VASP, after a rough start in RPBE, 5 runs (115 to 117 atoms): 225 to 357 s each on 32 vCPUs (AMD EPYC, Intel Xeon).", "rev-vdW-DF2 single point of a molecule in VASP, after a rough start in RPBE (2 atoms): 48 s on 8 vCPUs (AMD EPYC).", "RPBE single point of a molecule in VASP, after a rough start in RPBE (2 atoms): 26 s on 8 vCPUs (AMD EPYC).", "HSE06-D3(BJ) single point of a molecule in VASP, after a rough start in RPBE (2 atoms): 37 s on 8 vCPUs (AMD EPYC).", "r²SCAN+rVV10 force constants by finite differences in VASP, 4 runs (115 to 117 atoms): 2,634 to 4,823 s each on 32 vCPUs (AMD EPYC, Intel Xeon).", "r²SCAN+rVV10 force constants by finite differences in VASP (2 atoms): 359 s on 8 vCPUs (AMD EPYC).", "search for adsorbed complexes with the learned potential PET-MAD and D3(BJ), 2 runs (117 atoms): 827 to 1,049 s each on 16 vCPUs (AMD EPYC, Intel Xeon)."]}